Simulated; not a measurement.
{"formula": "Be2B", "space_group": "Fm-3m", "property": "relaxed structure and ground state", "method": {"name": "BEEF-vdW", "program": "VASP 6.6.1", "in_general": "The crystal is relaxed with density functional theory in VASP, a plane-wave PAW code, using BEEF-vdW, a nonlocal van der Waals functional that was trained on molecules, solids and surfaces, with spin. DFT starts from a learned potential's guess (PET-MAD or PET-OMat) where that lies near the starting structure, and from the starting structure too where the guess goes far. A few collinear magnetic orders are tried wherever a moment survives, and the relaxation keeps the starting symmetry unless such an order lowers it. All this is at 0 K, for perfectly ordered crystals, without zero-point energy, spin–orbit coupling or a Hubbard U. VASP gives the energies, forces and stresses, and our own optimiser moves the atoms and the cell, with the stress corrected for the finite cutoff."}, "structure": {"cell": {"a": 4.567}, "sites": [["Be", "8c", 0.25, 0.25, 0.25], ["B", "4a", 0, 0, 0]], "relaxed_in": "BEEF-vdW", "starting_structure": "a measured one from the Crystallography Open Database", "before_relaxation": {"space_group": "Fm-3m", "cell": {"a": 4.67}, "sites": [["Be", "8c", 0.25, 0.25, 0.25], ["B", "4a", 0, 0, 0]]}}, "values": {"volume_Å3_per_atom": 7.94, "density_g_per_cm3": 2.01, "formation_energy_eV_per_atom": 0.048, "band_gap_eV": 0.0, "magnetic_order": "none"}, "measured": ["Measured at an unlisted temperature: a = 4.670 Å (Wyckoff, Crystal Structures, volume 1, 1963; COD 9009052). The relaxed volume is 6.5% smaller."], "notes_on_the_results": {"notes": ["Relaxed Be₂B: space group Fm-3m, 3 atoms in the primitive cell, 7.94 Å³ per atom, 2.01 g/cm³", "Neighbours: Be has 4 B at 1.98 Å and 6 Be at 2.28 Å [BeB₄ tetrahedron]. B has 8 Be at 1.98 Å [BBe₈ cube].", "Formation energy: 0.048 eV per atom, from hcp Be (space group P6_3/mmc) and α-rhombohedral B (space group R-3m).", "Magnetism: no moments survive from a start with parallel spins.", "Band gap (BEEF-vdW): none, so it is a metal. The density of states at the Fermi level, averaged over about 0.1 eV, is 0.25 per eV per atom."]}, "run_times": {"this_calculation": ["VASP, BEEF-vdW single point (3 atoms, 6×6×6 k-mesh, spin-polarised, light settings): 8 s on 16 vCPUs (AMD EPYC).", "The learned potential PET-OMat, finite-difference Hessian to precondition DFT's relaxation, 2 runs (3 atoms): 9 to 10 s each on 4 vCPUs (AMD EPYC).", "VASP, BEEF-vdW relaxation, 2 runs (3 atoms, 3 steps): 19 s (9×9×9 k-mesh) and 32 s (17×17×17 k-mesh) on 16 vCPUs.", "VASP, BEEF-vdW single point with band energies (3 atoms, 12×12×12 k-mesh, bands at 145 k-points): 13 s on 16 vCPUs (Intel Xeon).", "Together these used 20 vCPU-minutes."]}}